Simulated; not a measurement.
{"formula": "Ba6Sn2NF", "space_group": "Fm-3m", "property": "relaxed structure and formation energy", "method": {"name": "r²SCAN+rVV10", "program": "dft", "known_error": "On compounds with a large volume per atom in our tests, it missed measured formation enthalpies by 0.06 eV per atom and volumes by 1.7% on average. Its competing phases and elements may have used one too. Put on one zero, their energies agreed within 0.13 meV per atom in nine of ten, but about one magnetic run in fifty ended in another state."}, "notes": ["A learned potential took the relaxation's first steps, and DFT finished it. No distortion of lower symmetry was looked for, except any that an order of spins or orbitals brings, so the crystal may be unstable against one.", "The hull is built from a list of measured and predicted phases of these elements, in the same method. Most of those were relaxed by a learned potential and then loosely by DFT, which in a few left the potential's cell as it was.", "The formation energy is relative to bcc Ba, grey Sn, N₂ molecules and F₂ molecules.", "Our list of phases has no other structure of this formula, so none was compared."], "caution": "Some of these results are doubtful; see the notes after them.", "values": {"formation_energy_eV_per_atom": -1.35, "energy_above_hull_meV_per_atom": 0, "cohesive_energy_eV_per_atom": 3.95, "band_gap_eV": 0.0, "states_at_fermi_level_per_eV_per_atom": 0.02, "unenhanced_sommerfeld_coefficient_mJ_per_K2_per_mol_of_atoms": 0.05, "density_g_per_cm3": 5.48, "volume_Å3_per_atom": 33.18, "magnetic_order": "none", "formation_energy_with_spin_orbit_eV_per_atom": -1.351, "band_gap_with_spin_orbit_eV": 0.0, "states_at_fermi_level_with_spin_orbit_per_eV_per_atom": null, "dimensions_of_bonding": 3, "is_polar": false, "nearest_neighbours_Å": {"Ba–N": 2.67, "Ba–F": 2.83, "Ba–Sn": 3.89}, "neighbours": {"Ba": "1 N at 2.67 Å, 1 F at 2.83 Å (N–Ba–F 180°), 4 Ba at 3.77 Å and 4 Sn at 3.89 Å", "Sn": "12 Ba at 3.89 Å [cuboctahedron]", "N": "6 Ba at 2.67 Å [NBa₆ octahedron]", "F": "6 Ba at 2.83 Å [FBa₆ octahedron]"}, "lowest_mixture_of_other_formulas": [{"formula": "Ba9Sn3N2", "space_group": "P-3m1", "share_of_atoms": 0.7, "formation_energy_eV_per_atom": -0.795, "structure_is_from": "Alexandria"}, {"formula": "BaF2", "space_group": "Fm-3m", "share_of_atoms": 0.15, "formation_energy_eV_per_atom": -4.222, "structure_is_from": "the Materials Project"}, {"formula": "Ba2Sn", "space_group": "Pnma", "share_of_atoms": 0.15, "formation_energy_eV_per_atom": -0.788, "structure_is_from": "the Materials Project"}], "energy_above_that_mixture_meV_per_atom": -41}, "structure": {"cell": {"a": 10.99}, "sites": [["Ba", "24e", 0.2427, 0, 0], ["Sn", "8c", 0.25, 0.25, 0.25], ["N", "4a", 0, 0, 0], ["F", "4b", 0.5, 0.5, 0.5]], "relaxed_in": "r²SCAN+rVV10", "before_relaxation": {"source": "a calculated one from the Alexandria database", "space_group": "Fm-3m", "cell": {"a": 11.176}, "sites": [["Ba", "24e", 0.2424, 0, 0], ["Sn", "8c", 0.25, 0.25, 0.25], ["N", "4a", 0, 0, 0], ["F", "4b", 0.5, 0.5, 0.5]]}}, "notes_on_the_results": {"notes": ["The values with spin–orbit coupling rest on a further run, with no atom moved. All the others leave it out. The states vary steeply with energy near the Fermi level, so their average can be far from the density at that level itself.", "The states at the Fermi level are averaged over about 0.1 eV. The mesh of k-points doesn't resolve so few, so they and the Sommerfeld coefficient are only rough.", "The relaxed crystal is itself among the listed phases, one from OQMD.", "No moments survive from a start with parallel spins.", "It has no gap, as the valence and conduction bands overlap, by at least 0.23 eV.", "With spin–orbit coupling it has no gap, as the valence and conduction bands touch. Without it there is none, as they overlap by at least 0.23 eV.", "Its bands, in r²SCAN+rVV10, touch or overlap only slightly, and that functional can close a real gap."]}, "run_times": {"relaxation_and_ground_state": ["The learned potential PET-MAD, first guess at the structure, which DFT may not use (10 atoms): 15 s on 4 vCPUs (AMD EPYC).", "r²SCAN+rVV10 single point, 4 runs (10 atoms): from 10 s (5×5×5 k-mesh, light settings) to 14 s (5×5×5 k-mesh, spin-polarised, light settings) on 4 vCPUs (AMD EPYC), summing to 49 s.", "r²SCAN+rVV10 relaxation (10 atoms, 5×5×5 k-mesh, 4 steps): 7 s on 16 vCPUs (AMD EPYC).", "r²SCAN+rVV10 single point with band energies, 2 runs (10 atoms, 5×5×5 k-mesh): 8 s (bands at 47 k-points) and 13 s (bands at 97 k-points) on 16 vCPUs (AMD EPYC).", "r²SCAN+rVV10 single point with band energies, 2 runs (10 atoms, 5×5×5 k-mesh): 11 s (bands at 8 k-points) and 11 s (bands at 6 k-points) on 4 vCPUs (AMD EPYC).", "r²SCAN+rVV10 single point with density of states (10 atoms, 4×4×4 k-mesh, 8×8×8 k-mesh for the density of states): 17 s on 4 vCPUs (AMD EPYC).", "r²SCAN+rVV10+SOC single point with density of states (10 atoms, 4×4×4 k-mesh, 8×8×8 k-mesh for the density of states): 44 s on 16 vCPUs (AMD EPYC).", "r²SCAN+rVV10+SOC single point with band energies, 2 runs (10 atoms, 4×4×4 k-mesh): 9 s (bands at 9 k-points) and 11 s (with a search for the band edges over many further k-points) on 16 vCPUs (AMD EPYC).", "Together these used 31 vCPU-minutes."]}}